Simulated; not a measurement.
{"formula": "Rb2NaAlP2", "space_group": "Ibam", "property": "spin–orbit splittings at the band edges", "method": {"name": "r²SCAN with spin–orbit coupling", "program": "dft", "known_error": "In our tests on 11 semiconductors with no atom heavier than tellurium, r²SCAN's split-off energies were typically 5% under the measured ones (in Carrier and Wei, arXiv:cond-mat/0403409), while its gaps are usually too narrow, and its spin splittings have had only one test against measurement (Sakano et al., arXiv:1205.3005)."}, "notes": ["The bands, and so the gap, were made self-consistent with spin–orbit coupling, with no atom moved.", "The crystal has an inversion, which with time reversal keeps every level twofold, so no band's spins are split.", "Coordinates of k are in the reciprocal axes of the conventional cell.", "The remaining notes are on the crystal's structure and ground state.", "The gap in r²SCAN+rVV10 is typically 20 to 30% too narrow, by our tests."], "structure": {"cell": {"a": 6.639, "b": 15.108, "c": 6.325}, "sites": [["Rb", "8j", 0.23, 0.1763, 0], ["Na", "4a", 0, 0, 0.25], ["Al", "4b", 0.5, 0, 0.25], ["P", "8j", 0.198, 0.413, 0]], "relaxed_in": "r²SCAN+rVV10", "starting_structure": "a calculated one, made by putting other elements into a structure from the Materials Project or the Crystallography Open Database and relaxing it with the learned potential PET-OMat"}, "values": {"r²SCAN_gap_without_the_coupling_eV": 2.05, "r²SCAN_gap_with_the_coupling_eV": 2.05, "valence_top_at": "near k = (0.42, 0, 0)", "conduction_bottom_at": "Γ", "valence_spin_splitting_meV": 0, "valence_spin_splitting_coefficient_α_eV_Å": 0, "conduction_spin_splitting_meV": 0, "conduction_spin_splitting_coefficient_α_eV_Å": 0}, "ground_state": {"method": "r²SCAN+rVV10", "program": "dft", "energy_above_hull_meV_per_atom": 0, "magnetic_order": "none"}, "notes_on_the_results": {"notes": ["Without the coupling, neither edge is a threefold level that lies clear of the other bands, so no split-off energy is given."]}, "run_times": {"this_property": ["r²SCAN single point, 2 runs (12 atoms): 7 s (32 k-points) and 9 s (120 k-points) on 4 vCPUs.", "r²SCAN single point with band energies, 2 runs (12 atoms, 32 k-points): 7 s (bands at 11 k-points) and 9 s (bands at 48 k-points) on 4 vCPUs (AMD EPYC).", "r²SCAN+SOC single point with band energies (12 atoms, 32 k-points, with a search for the band edges over many further k-points): 8 s on 16 vCPUs (AMD EPYC).", "Together these used 4.3 vCPU-minutes."]}}